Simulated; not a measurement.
{"subject": "A step of wet etching: the Si–O bond of Si(CH₃)–O at a corner of the cage Si₄O₆, whose other corners bear H, attacked in water by HF with H₃O⁺, with 3 further water molecules", "context": "The cluster is a free molecule that stands for one site of a low-k organosilicate, with no lattice to hold it. The etchant is met in acidified HF. Clusters and etchants are crossed systematically, so this needn't be a workable etch, and one step's rate isn't a film's etch rate.", "cluster_smiles": "C[Si:1]12O[SiH]3O[SiH](O[SiH](O3)[O:2]1)O2", "etchant_smiles": "[FH:3].[OH3+]", "numbered_atoms": "1 is the centre, 2 leaves it, and 3 or an atom like it attacks. Protons on N, O, S and halogens are free to move, so the names are of the starting forms.", "total_charge": 1, "method": {"search": "A learned potential (OrbMol-v2), with a correction for the solvent that we fitted to DFT, searched at random for the complexes, intermediates and saddles, with protons passing directly or by way of the other molecules. It kept only paths on which the named etchant breaks the named bond, though a water may bind the centre too, and which leave the cluster's other bonds whole. So an attack by another of the molecules, on another bond or on a capping group may be faster. Most of that search ran on a quicker network that we taught to copy the potential, which then refined the lowest. All structures are closed shells, so no path by way of radicals, or of the solid's own electrons and holes, was searched.", "structures_and_vibrations": "B3LYP-D4 in PySCF, in a C-PCM continuum of water with SMD's radii (but at least 2 Å for metals), then converged the lowest candidates, followed each saddle downhill to both its ends by relaxations in short steps, and gave the vibrations, by differences of its forces. Its basis is def2-SVP on H to F, and def2-TZVP on heavier atoms without the main groups' f functions, with diffuse functions on N, chalcogens and halogens. Every structure, vibration and energy here is from DFT or beyond. ", "energies": "Final energies are single points by PySCF, in the def2-TZVPD basis with density fitting, in SMD's continuum of water at 25 °C, with SMD18's radii for Br and I and at least 2 Å for each metal. Elements past Kr have def2's scalar-relativistic core potentials, and there is no other relativity, no spin–orbit coupling and no counterpoise correction. The second continuum is C-PCM, with 1.2 times the van der Waals radii (1.32 Å for H, and at least 2.4 Å for metals) and no surface tensions. The values in a vacuum are on the same structures. There most ions with two or more negative charges don't bind their last electrons, which only the basis holds in. CCSD(T) is a composite estimate of its basis limit in a vacuum, with ωB97M-V's solvation energy added: Hartree–Fock in quadruple zeta, MP2's correlation extrapolated from triple and quadruple zeta (both by PySCF), and Psi4's DLPNO-CCSD(T) less its local MP2 in triple zeta, with its normal cut-offs, but for a tight one on pairs and looser ones on triples. The bases are jun-cc-pV(n+d)Z for H, B to F and Al to Cl, cc-pwCVnZ for the d block, and aug-cc-pwCVnZ less its highest diffuse shell for the heavier p block, with core potentials from Cu on. The d block's outer cores and the heavier p block's d shells are correlated, and other cores are frozen. On 14 small reactions of ours, the local approximation was 0.014 eV (0.6% of their mean size) from canonical CCSD(T) on average, and at most 0.04 eV (3%), and bound every complex a little too weakly.", "charges_and_bond_orders": "Charges, Wiberg's bond orders (both in intrinsic atomic orbitals) and frontier levels are ωB97M-V's in SMD. Atoms are numbered by their lines in that point's own structure, and angles are in degrees.", "free_energies": "A free energy adds to each method's energy the zero-point and thermal terms of a rigid rotor and harmonic oscillator, with Grimme's free-rotor entropy for soft modes, at 1 mol/L. Each state is the lowest arrangement that was found for it, with no symmetry number or entropy of conformers, so values are for one bond. Changes of conformer and of hydrogen bonds, the moves of protons away from an intermediate's centre or within the reactants' and products' complexes, and a metal's uptake of water are all taken to be fast.", "barriers_and_rates": "The barrier is the largest rise in free energy along the path, from the separate reactants, their complex, or any intermediate that is reached before that rise's top. B3LYP-D4, with estimated thermal terms, judges which minima off the path are so reached. But where such a minimum seemed deep enough to raise the barrier, and its way in lay within about 30 kJ/mol of that top, ωB97M-V at 25 °C settles it for all methods. Every method's barrier is along the path that is lowest by ωB97M-V, which needn't be its own lowest. Rates are Eyring's, with no tunnelling or recrossing. The continuum is that of pure water at 25 °C at every temperature, which is a rough stand-in for a hot or concentrated bath, and its own entropy is counted in the energy. Bringing molecules together costs a gas's entropy here, so a barrier from the separate reactants probably grows too fast with temperature, by roughly 15 kJ/mol in 100 K, and these rates give no reliable activation energy."}, "known_errors": "These calculations missed their check against measurements, in every method. On 31 measured rates of molecules in water, ωB97M-V's barriers are 13 kJ/mol (17%) off on average, which is over a hundredfold in rate. It orders 49 of 53 clearly different pairs of molecules' rates rightly, but its differences are about as far off as the measured ones are large. Against 19 etch rates of Si, Ge and their compounds, each taken as one site's barrier, it's 27 kJ/mol (30%) off, and orders only 16 of 21 clear pairs rightly, so it doesn't predict selectivities. Its 22 activation energies are 30 kJ/mol (51%) too low on average. No molecule tested an oxidation, fluoride's attack on Si, or any bond of Si or Ge but Si–O, and nothing tested HfO₂, ZrO₂, a low-k film or any III–V compound but AlN. For Si–O bonds, ωB97M-V's barriers are 13 kJ/mol (19%) too high on average for four methylsiloxanes with H₃O⁺ and OH⁻, but 30 (30%) too low against six etch rates of silica. In our own tests, three new searches in place of the one, with an earlier and less thorough way of following them up, moved 102 barriers by 4 kJ/mol (6%) on average, 13 of them by over 10, and by at most 26. Converging and vibrating the structures again in a triple-zeta basis on every atom moved 21 smaller cases' barriers by 1.2 kJ/mol (1.4%) on average, and by at most 4. The forces leave out the grid's response. Adding it, on a finer grid, moved 34 structures' free energies by 0.3 kJ/mol on average (0.4% of a typical barrier), and by at most 3.", "separate_reactants": {"about": "The zero of every level is the cluster alone at 1 mol/L, and the etchant together with its waters at 1 mol/L, each in the continuum. That leaves out the coming together of HF and H₃O⁺ from a dilute bath, whose free energy is +21 kJ/mol by ωB97M-V at 1 mol/L, from three waters round each.", "cluster": {"centre": "Si2", "centre's_charge": 1.81, "centre's_neighbours": [{"atoms": "Si2–O10", "group": "O(Si), which leaves", "length_ang": 1.669, "bond_order": 0.7, "charge": -1.01, "hydrogen_bonds_accepted": 0}, {"atoms": "Si2–C1", "group": "CH₃", "length_ang": 1.817, "bond_order": 0.87, "charge": -0.92, "angle_from_the_leaving_atom": 115}, {"atoms": "Si2–O3", "group": "O(Si)", "length_ang": 1.669, "bond_order": 0.7, "charge": -1.01, "hydrogen_bonds_accepted": 0, "angle_from_the_leaving_atom": 104}, {"atoms": "Si2–O11", "group": "O(Si)", "length_ang": 1.669, "bond_order": 0.7, "charge": -1.01, "hydrogen_bonds_accepted": 0, "angle_from_the_leaving_atom": 104}], "highest_filled_eV": -11.878, "lowest_empty_eV": 0.88}, "etchant_with_its_waters": {"molecules": "HF + H₃O⁺ + 3 H₂O", "highest_filled_eV": -12.274, "imaginary_modes_counted_as_real_per_cm": ["30i"]}}, "mechanism": "associative: the centre takes a new group, and the bond breaks afterwards", "lowest_path_found": [{"point": "the reactants' complex", "molecules": "Si₄CH₆O₆ + HF + H₃O⁺ + 3 H₂O", "free_energy_at_25_C_kJ_per_mol": {"ωB97M-V": 35.1, "PBE0-D3(BJ)": 28.9, "r²SCAN-D4": 32.9, "LC-ωPBE-D3(BJ)": 34.0, "ωB97M-V in C-PCM": 38.4}, "energy_without_thermal_terms_by_ωB97M-V_kJ_per_mol": -30.1, "centre": "Si2", "centre's_charge": 1.8, "centre's_neighbours": [{"atoms": "Si2–O10", "group": "O(Si), which leaves", "length_ang": 1.684, "bond_order": 0.67, "charge": -0.99, "hydrogen_bonds_accepted": 1}, {"atoms": "Si2–C1", "group": "CH₃", "length_ang": 1.813, "bond_order": 0.89, "charge": -0.92, "angle_from_the_leaving_atom": 114}, {"atoms": "Si2–O3", "group": "O(Si)", "length_ang": 1.659, "bond_order": 0.72, "charge": -1.0, "hydrogen_bonds_accepted": 0, "angle_from_the_leaving_atom": 104}, {"atoms": "Si2–O11", "group": "O(Si)", "length_ang": 1.674, "bond_order": 0.69, "charge": -1.0, "hydrogen_bonds_accepted": 1, "angle_from_the_leaving_atom": 103}]}, {"point": "saddle 1", "what": "Between the two ends of its descents, Si2–F12 forms, H29 moves from F12 to O15 and H32 moves from O16 to O13.", "unstable_mode_per_cm": "227i", "that_mode_mostly_changes": ["F12–H29", "Si2–F12", "O15–H29"], "free_energy_at_25_C_kJ_per_mol": {"ωB97M-V": 66.8, "PBE0-D3(BJ)": 68.5, "r²SCAN-D4": 64.3, "LC-ωPBE-D3(BJ)": 69.0, "ωB97M-V in C-PCM": 74.8}, "energy_without_thermal_terms_by_ωB97M-V_kJ_per_mol": 6.0, "note": "By ωB97M-V, with the thermal terms, it lies under a neighbouring minimum, and so is no barrier from that side.", "centre": "Si2", "centre's_charge": 1.78, "centre's_neighbours": [{"atoms": "Si2–O10", "group": "O(Si), which leaves", "length_ang": 1.731, "bond_order": 0.6, "charge": -1.03, "hydrogen_bonds_accepted": 0}, {"atoms": "Si2–C1", "group": "CH₃", "length_ang": 1.841, "bond_order": 0.86, "charge": -0.89, "angle_from_the_leaving_atom": 100}, {"atoms": "Si2–O3", "group": "O(Si)", "length_ang": 1.681, "bond_order": 0.68, "charge": -1.0, "hydrogen_bonds_accepted": 0, "angle_from_the_leaving_atom": 97}, {"atoms": "Si2–O11", "group": "O(Si)", "length_ang": 1.708, "bond_order": 0.64, "charge": -0.98, "hydrogen_bonds_accepted": 1, "angle_from_the_leaving_atom": 96}, {"atoms": "Si2–F12", "group": "F", "length_ang": 2.127, "bond_order": 0.23, "charge": -0.58, "hydrogen_bonds_accepted": 1, "angle_from_the_leaving_atom": 178}], "other_changing_bonds": [{"atoms": "F12–H29", "length_ang": 1.199, "bond_order": 0.35}, {"atoms": "O13–H32", "length_ang": 1.115, "bond_order": 0.51}, {"atoms": "O15–H29", "length_ang": 1.151, "bond_order": 0.47}, {"atoms": "O16–H32", "length_ang": 1.328, "bond_order": 0.32}], "other_imaginary_modes_counted_as_real_per_cm": ["12i"]}, {"point": "intermediate 1", "what": "an adduct", "molecules": "Si₄CH₆O₆F⁻ + 2 H₃O⁺ + 2 H₂O", "free_energy_at_25_C_kJ_per_mol": {"ωB97M-V": 68.4, "PBE0-D3(BJ)": 71.3, "r²SCAN-D4": 69.1, "LC-ωPBE-D3(BJ)": 72.0, "ωB97M-V in C-PCM": 84.5}, "energy_without_thermal_terms_by_ωB97M-V_kJ_per_mol": -4.5, "centre": "Si2", "centre's_charge": 1.78, "centre's_neighbours": [{"atoms": "Si2–O10", "group": "O(Si), which leaves", "length_ang": 1.79, "bond_order": 0.54, "charge": -1.04, "hydrogen_bonds_accepted": 0}, {"atoms": "Si2–C1", "group": "CH₃", "length_ang": 1.86, "bond_order": 0.83, "charge": -0.89, "angle_from_the_leaving_atom": 94}, {"atoms": "Si2–O3", "group": "O(Si)", "length_ang": 1.698, "bond_order": 0.66, "charge": -1.0, "hydrogen_bonds_accepted": 0, "angle_from_the_leaving_atom": 93}, {"atoms": "Si2–O11", "group": "O(Si)", "length_ang": 1.747, "bond_order": 0.58, "charge": -0.97, "hydrogen_bonds_accepted": 1, "angle_from_the_leaving_atom": 91}, {"atoms": "Si2–F12", "group": "F", "length_ang": 1.809, "bond_order": 0.4, "charge": -0.6, "hydrogen_bonds_accepted": 1, "angle_from_the_leaving_atom": 177}]}, {"point": "saddle 2", "what": "Between the two ends of its descents, Si2–O10 breaks, H23 moves from O14 to O10 and H24 moves from O13 to O14.", "unstable_mode_per_cm": "363i", "that_mode_mostly_changes": ["O14–H24", "O13–H24"], "free_energy_at_25_C_kJ_per_mol": {"ωB97M-V": 75.0, "PBE0-D3(BJ)": 75.8, "r²SCAN-D4": 71.5, "LC-ωPBE-D3(BJ)": 76.4, "ωB97M-V in C-PCM": 92.8}, "energy_without_thermal_terms_by_ωB97M-V_kJ_per_mol": 9.8, "centre": "Si2", "centre's_charge": 1.79, "centre's_neighbours": [{"atoms": "Si2–O10", "group": "O(Si), which leaves", "length_ang": 1.924, "bond_order": 0.42, "charge": -1.02, "hydrogen_bonds_accepted": 1}, {"atoms": "Si2–C1", "group": "CH₃", "length_ang": 1.861, "bond_order": 0.83, "charge": -0.9, "angle_from_the_leaving_atom": 89}, {"atoms": "Si2–O3", "group": "O(Si)", "length_ang": 1.745, "bond_order": 0.58, "charge": -0.97, "hydrogen_bonds_accepted": 1, "angle_from_the_leaving_atom": 87}, {"atoms": "Si2–O11", "group": "O(Si)", "length_ang": 1.688, "bond_order": 0.68, "charge": -1.0, "hydrogen_bonds_accepted": 0, "angle_from_the_leaving_atom": 91}, {"atoms": "Si2–F12", "group": "F", "length_ang": 1.71, "bond_order": 0.5, "charge": -0.65, "hydrogen_bonds_accepted": 0, "angle_from_the_leaving_atom": 175}], "other_changing_bonds": [{"atoms": "O13–H24", "length_ang": 1.179, "bond_order": 0.45}, {"atoms": "O14–H24", "length_ang": 1.242, "bond_order": 0.39}]}, {"point": "the products' complex", "molecules": "Si₄CH₇O₆F + H₃O⁺ + 3 H₂O", "free_energy_at_25_C_kJ_per_mol": {"ωB97M-V": -49.6, "PBE0-D3(BJ)": -51.9, "r²SCAN-D4": -51.7, "LC-ωPBE-D3(BJ)": -44.5, "ωB97M-V in C-PCM": -50.5}, "energy_without_thermal_terms_by_ωB97M-V_kJ_per_mol": -113.7, "centre": "Si2", "centre's_charge": 1.9, "centre's_neighbours": [{"atoms": "Si2–O10", "group": "OH(Si), which leaves", "length_ang": 4.788, "bond_order": 0, "charge": -0.91, "hydrogen_bonds_accepted": 0}, {"atoms": "Si2–C1", "group": "CH₃", "length_ang": 1.82, "bond_order": 0.85, "charge": -0.94}, {"atoms": "Si2–O3", "group": "O(Si)", "length_ang": 1.655, "bond_order": 0.7, "charge": -1.0, "hydrogen_bonds_accepted": 1}, {"atoms": "Si2–O11", "group": "O(Si)", "length_ang": 1.64, "bond_order": 0.74, "charge": -1.0, "hydrogen_bonds_accepted": 0}, {"atoms": "Si2–F12", "group": "F", "length_ang": 1.62, "bond_order": 0.62, "charge": -0.56, "hydrogen_bonds_accepted": 1}]}], "barrier": {"at_25_C_kJ_per_mol": {"ωB97M-V": 75.0, "PBE0-D3(BJ)": 75.8, "r²SCAN-D4": 71.5, "LC-ωPBE-D3(BJ)": 76.4, "ωB97M-V in C-PCM": 92.8}, "range_over_the_methods_kJ_per_mol": 21.3, "that_range_as_percent_of_ωB97M-V's_barrier": 28, "by_ωB97M-V_it_runs": "from the separate reactants to saddle 2", "its_parts_by_ωB97M-V_kJ_per_mol": {"energy_in_a_vacuum": 87.2, "the_continuum": -77.5, "zero_point_energy": 9.4, "thermal_enthalpy": 0.5, "minus_T_times_entropy": 55.3}, "the_same_rise_by_the_structures'_B3LYP-D4_kJ_per_mol": 70.1}, "rates": [{"celsius": 25, "barrier_by_ωB97M-V_kJ_per_mol": 75.0, "log10_of_the_rate_per_second_with_1_mol_per_L_of_etchant_with_its_parts_together": {"ωB97M-V": -0.3, "PBE0-D3(BJ)": -0.5, "r²SCAN-D4": 0.3, "LC-ωPBE-D3(BJ)": -0.6, "ωB97M-V in C-PCM": -3.5}}, {"celsius": 80, "barrier_by_ωB97M-V_kJ_per_mol": 85.8, "log10_of_the_rate_per_second_with_1_mol_per_L_of_etchant_with_its_parts_together": {"ωB97M-V": 0.2, "PBE0-D3(BJ)": 0.0, "r²SCAN-D4": 0.7, "LC-ωPBE-D3(BJ)": 0.0, "ωB97M-V in C-PCM": -2.5}}], "another_path": {"mechanism": "direct: no adduct of the new group was found to lie on the path", "points": ["the reactants' complex", {"point": "saddle 3", "what": "Between the two ends of its descents, Si2–F12 forms, Si2–O10 breaks, H23 moves from F12 to O13, H24 moves from O13 to O16 and H26 moves from O15 to O10.", "unstable_mode_per_cm": "226i", "that_mode_mostly_changes": ["O13–H23", "F12–H23", "Si2–F12"], "free_energy_at_25_C_kJ_per_mol": {"ωB97M-V": 78.2, "PBE0-D3(BJ)": 80.9, "r²SCAN-D4": 78.1, "LC-ωPBE-D3(BJ)": 79.6, "ωB97M-V in C-PCM": 88.8}, "energy_without_thermal_terms_by_ωB97M-V_kJ_per_mol": 16.6, "centre": "Si2", "centre's_charge": 1.77, "centre's_neighbours": [{"atoms": "Si2–O10", "group": "O(Si), which leaves", "length_ang": 1.767, "bond_order": 0.56, "charge": -1.0, "hydrogen_bonds_accepted": 1}, {"atoms": "Si2–C1", "group": "CH₃", "length_ang": 1.835, "bond_order": 0.87, "charge": -0.89, "angle_from_the_leaving_atom": 101}, {"atoms": "Si2–O3", "group": "O(Si)", "length_ang": 1.687, "bond_order": 0.67, "charge": -0.99, "hydrogen_bonds_accepted": 1, "angle_from_the_leaving_atom": 95}, {"atoms": "Si2–O11", "group": "O(Si)", "length_ang": 1.664, "bond_order": 0.71, "charge": -0.99, "hydrogen_bonds_accepted": 0, "angle_from_the_leaving_atom": 98}, {"atoms": "Si2–F12", "group": "F", "length_ang": 2.206, "bond_order": 0.2, "charge": -0.57, "hydrogen_bonds_accepted": 1, "angle_from_the_leaving_atom": 177}], "other_changing_bonds": [{"atoms": "F12–H23", "length_ang": 1.14, "bond_order": 0.41}, {"atoms": "O13–H23", "length_ang": 1.208, "bond_order": 0.42}]}, "the products' complex"], "barrier_at_25_C_kJ_per_mol": {"ωB97M-V": 78.2, "PBE0-D3(BJ)": 80.9, "r²SCAN-D4": 78.1, "LC-ωPBE-D3(BJ)": 79.6, "ωB97M-V in C-PCM": 88.8}}, "net_reaction": {"about": "That bond's reaction with the neutral reagent, between separate molecules in the continuum with no explicit water, each at 1 mol/L but for water, which is pure. Against eight measured equilibria, ωB97M-V's net reactions are 28 kJ/mol (109%) too favourable for the four in which HF replaces a borate's OH, and 6 (47%) off on average for the rest. Against the NBS tables (Wagman et al., J. Phys. Chem. Ref. Data 11, Suppl. 2, 1982), ωB97M-V in SMD hydrates a lone HF 14 kJ/mol (43%) too weakly, and a water 4 kJ/mol (16%) too strongly, which by itself makes the side with HF too high.", "smiles": "C[Si]12O[SiH]3O[SiH](O[SiH](O3)O1)O2 + F >> C[Si]1(F)O[SiH]2O[SiH](O)O[SiH](O2)O1", "free_energy_at_25_C_kJ_per_mol": {"ωB97M-V": -74.3, "PBE0-D3(BJ)": -76.3, "r²SCAN-D4": -83.4, "LC-ωPBE-D3(BJ)": -71.8, "CCSD(T)": -77.0, "ωB97M-V in C-PCM": -72.8}, "energy_without_thermal_terms_by_ωB97M-V_kJ_per_mol": -106.9}, "other_saddles_or_held_points": {"about": "These are the structures' own B3LYP-D4 energies, with no thermal terms, above the reactants' complex. None is on the paths above.", "list": [{"between": ["the products' complex", "an adduct"], "is_a_saddle": true, "energy_kJ_per_mol": 60.9, "changing_bonds_ang": ["Si–O 2.00"]}, {"between": ["the products' complex", "a side reaction's product"], "is_a_saddle": true, "energy_kJ_per_mol": 67.6, "changing_bonds_ang": ["Si–O 1.99", "O–H 1.03", "O–H 1.51", "O–H 1.39", "O–H 1.08"]}, {"between": ["intermediate 1", "a side reaction's product"], "is_a_saddle": true, "energy_kJ_per_mol": 71.8, "changing_bonds_ang": ["Si–O 1.95", "O–H 1.08", "O–H 1.40"]}]}, "starts_in_the_search": 8847, "series": ["SiR with three bridges to the cage Si₄O₆, in which what changes is the group R on the centre", "Si(CH₃)–O at a corner of the cage Si₄O₆, whose other corners bear H with each etchant"], "structures_ang": {"the separate cluster": ["C -1.206 2.587 0.229", "Si -0.441 0.945 0.084", "O -0.350 0.351 -1.473", "Si 0.327 -1.135 -1.731", "O 1.835 -1.046 -1.043", "Si 1.935 -0.588 0.550", "O 0.963 -1.664 1.360", "Si -0.617 -1.805 0.868", "O -0.523 -2.171 -0.749", "O -1.221 -0.267 0.925", "O 1.133 0.857 0.632", "H -1.220 2.907 1.283", "H -2.241 2.558 -0.146", "H -0.637 3.324 -0.358", "H 0.347 -1.543 -3.128", "H 3.298 -0.538 1.058", "H -1.383 -2.772 1.640"], "the reactants' complex": ["C 0.571 -2.513 -1.727", "Si -0.327 -1.899 -0.277", "O -0.982 -3.056 0.715", "Si -1.816 -2.609 2.071", "O -2.984 -1.565 1.519", "Si -2.514 -0.261 0.620", "O -1.391 0.536 1.562", "Si -0.095 -0.338 2.137", "O -0.760 -1.638 2.909", "O 0.612 -0.966 0.764", "O -1.608 -0.880 -0.627", "F 1.741 0.799 -2.693", "O -0.496 1.392 -2.210", "O 2.217 2.640 0.767", "O -0.409 2.839 0.071", "O 2.666 0.462 -0.342", "H -0.104 -3.101 -2.369", "H 0.968 -1.667 -2.309", "H 1.410 -3.154 -1.412", "H -2.338 -3.721 2.849", "H -3.608 0.592 0.184", "H 0.821 0.445 2.951", "H 2.010 -0.149 0.086", "H -0.984 0.593 -1.932", "H -0.483 1.982 -1.406", "H 0.707 1.064 -2.483", "H 2.744 3.373 0.410", "H 1.274 2.835 0.528", "H -0.852 3.702 0.090", "H -0.875 2.284 0.726", "H 2.522 1.412 0.127", "H 2.362 0.567 -1.300"], "saddle 1": ["C -0.926 1.816 -2.730", "Si -0.661 0.331 -1.675", "O 0.662 -0.703 -1.768", "Si 0.628 -2.209 -1.120", "O 0.073 -1.996 0.447", "Si -1.408 -1.259 0.660", "O -2.462 -2.132 -0.256", "Si -2.086 -2.273 -1.876", "O -0.597 -3.021 -1.881", "O -1.818 -0.747 -2.378", "O -1.243 0.219 -0.074", "F 0.756 1.623 -0.755", "O -0.933 2.234 1.625", "O 1.908 -0.758 2.168", "O 2.722 0.849 0.275", "O 0.605 1.340 3.299", "H -1.710 1.626 -3.475", "H -1.218 2.676 -2.108", "H 0.007 2.086 -3.246", "H 1.907 -2.904 -1.164", "H -1.785 -1.149 2.062", "H -3.093 -3.017 -2.622", "H 2.487 0.193 1.005", "H -1.804 2.375 2.037", "H -1.046 1.526 0.920", "H 1.081 0.549 2.931", "H 1.327 -1.400 1.706", "H 2.536 -1.277 2.695", "H 1.754 1.199 -0.240", "H 3.272 0.373 -0.371", "H 1.293 1.991 3.515", "H -0.228 1.838 2.393"], "intermediate 1": ["C -3.148 -0.831 0.707", "Si -1.709 -0.037 -0.163", "O -1.350 -0.106 -1.821", "Si -0.542 1.072 -2.611", "O 0.790 1.402 -1.644", "Si 0.530 1.909 -0.077", "O -0.482 3.201 -0.206", "Si -1.928 2.891 -0.990", "O -1.456 2.448 -2.531", "O -2.518 1.554 -0.300", "O -0.331 0.685 0.632", "F -0.830 -1.606 0.029", "O 1.606 -2.150 -0.261", "O 2.801 -0.550 -1.815", "O 2.531 -1.753 2.200", "O 0.466 -0.353 2.820", "H -2.855 -1.055 1.747", "H -3.397 -1.795 0.237", "H -4.039 -0.191 0.725", "H -0.151 0.719 -3.970", "H 1.771 2.197 0.631", "H -2.802 4.059 -1.000", "H 1.293 -0.930 2.624", "H 2.087 -1.505 -0.921", "H 2.016 -2.030 0.647", "H 0.627 -1.893 -0.183", "H 2.204 0.226 -1.879", "H 2.890 -0.888 -2.721", "H 3.361 -1.249 2.263", "H 2.669 -2.561 2.724", "H -0.233 -0.933 3.176", "H 0.132 0.051 1.931"], "saddle 2": ["C 2.116 1.858 -1.178", "Si 0.692 0.769 -1.678", "O -0.722 0.421 -0.716", "Si -1.520 -1.027 -0.788", "O -1.582 -1.424 -2.391", "Si -0.161 -1.569 -3.250", "O 0.731 -2.658 -2.374", "Si 1.012 -2.236 -0.793", "O -0.515 -2.148 -0.090", "O 1.545 -0.704 -0.782", "O 0.587 -0.126 -3.105", "F -0.149 2.093 -2.361", "O -0.095 -1.058 2.693", "O 1.807 0.088 1.733", "O -1.462 2.217 0.927", "O -2.050 0.778 2.959", "H 2.309 2.619 -1.948", "H 3.037 1.300 -0.968", "H 1.828 2.399 -0.260", "H -2.829 -0.970 -0.149", "H -0.379 -1.993 -4.628", "H 1.848 -3.218 -0.106", "H 1.812 -0.188 0.763", "H 0.844 -0.488 2.266", "H -0.383 -1.673 1.987", "H -0.840 -0.406 2.822", "H 2.646 -0.211 2.121", "H -2.024 1.238 3.816", "H -1.184 1.523 0.217", "H -2.232 2.714 0.593", "H -2.940 0.387 2.898", "H -1.747 1.695 1.768"], "saddle 3": ["C -0.803 1.293 2.244", "Si -0.497 0.630 0.560", "O 0.584 -0.635 0.281", "Si 0.569 -1.457 -1.152", "O 0.547 -0.281 -2.333", "Si -0.688 0.844 -2.317", "O -2.077 -0.057 -2.298", "Si -2.237 -1.166 -1.076", "O -0.922 -2.169 -1.244", "O -1.952 -0.345 0.328", "O -0.606 1.537 -0.830", "F 1.372 1.774 0.816", "O 2.540 2.666 -1.013", "O 0.204 -2.470 2.528", "O -2.216 -1.936 2.437", "O 3.102 0.888 -2.852", "H -0.031 0.923 2.936", "H -1.791 0.983 2.609", "H -0.748 2.391 2.236", "H 1.677 -2.390 -1.299", "H -0.610 1.786 -3.423", "H -3.508 -1.878 -1.104", "H 1.919 2.189 -0.094", "H 2.776 1.973 -1.712", "H 1.993 3.334 -1.459", "H -2.243 -1.278 1.671", "H 0.583 -1.875 1.848", "H 0.644 -2.234 3.361", "H -2.529 -1.473 3.237", "H -1.180 -2.194 2.562", "H 3.828 0.293 -2.606", "H 2.298 0.332 -2.843"]}, "run_times": ["search by a learned potential (OrbMol-v2) plus a model of solvation (32 atoms): 1,842 s on 32 vCPUs (AMD EPYC).", "convergence of saddles, with the descents to their ends, by B3LYP-D4 in C-PCM water, in PySCF, 8 runs (32 atoms): 970 to 3,773 s each on 16 vCPUs (AMD EPYC, Intel Xeon).", "relaxation of the lowest candidates by B3LYP-D4 in C-PCM water, in PySCF, 3 runs (32 atoms): 681 to 866 s each on 16 vCPUs (AMD EPYC).", "vibrations by B3LYP-D4 in C-PCM water, in PySCF, 6 runs (32 atoms): 926 to 1,296 s each on 32 vCPUs (AMD EPYC).", "def2-TZVPD single points in PySCF, in four functionals in SMD water, and in ωB97M-V also in C-PCM and a vacuum, 9 runs (32 atoms): 1,029 to 1,356 s each on 8 vCPUs (AMD EPYC).", "search by a learned potential (OrbMol-v2) plus a model of solvation, 3 runs (15 to 19 atoms): 68 to 392 s each on 16 vCPUs (AMD EPYC, Intel Xeon).", "relaxation of the lowest candidates by B3LYP-D4 in C-PCM water, in PySCF, 2 runs (17 to 19 atoms): 97 to 224 s each on 8 vCPUs (AMD EPYC, Intel Xeon).", "vibrations by B3LYP-D4 in C-PCM water, in PySCF, 2 runs (17 to 19 atoms): 527 to 733 s each on 16 vCPUs (AMD EPYC).", "relaxation of the lowest candidates by B3LYP-D4 in C-PCM water, in PySCF, 2 runs (2 to 15 atoms): 12 to 165 s each on 4 vCPUs (AMD EPYC, Intel Xeon).", "vibrations by B3LYP-D4 in C-PCM water, in PySCF, 2 runs (2 to 15 atoms): 7 to 311 s each on 4 vCPUs (AMD EPYC).", "search by a learned potential (OrbMol-v2) plus a model of solvation (2 atoms): 11 s on 4 vCPUs (AMD EPYC).", "def2-TZVPD single points in PySCF, in four functionals in SMD water, and in ωB97M-V also in C-PCM and a vacuum, 4 runs (2 to 19 atoms): 11 to 946 s each on 4 vCPUs (AMD EPYC)."]}